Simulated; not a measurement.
{"formula": "Nd2TiO5", "space_group": "Pnma", "property": "large polarons", "method": {"name": "r²SCAN, by Fröhlich's model and Feynman's solution of it, from the band masses, the Born charges and the vibrations at Γ", "program": "our DFT code", "known_error": "In our tests on six simple semiconductors and halides, the electrons' coupling lay within 20% of the value that follows from measurements in five (listed by Devreese, arXiv:cond-mat/0004497) and was half of it in CuCl (whose measured phonon we took from memory), and holes, edges of d or f bands and compounds of Pb, Bi or Po weren't tested; none of those tests used our PAW files with 4f in the core."}, "notes": ["With 4f held in the core, the band edges are those of the other electrons, and the real crystal may have a 4f level between them.", "Masses are in electron masses, at the polar phonons' energy from each band edge, and α is the Fröhlich coupling. The model leaves out short-range forces, which can trap a carrier whatever its α.", "Here k is in the reciprocal vectors of the cell that is given.", "The remaining notes are on the crystal's structure and ground state.", "Nd is calculated as trivalent, with its 4f electrons held in the core, so their moment and levels are left out. Its PAW file is pslibrary's, regenerated with an added f projector that was set by agreement with VASP.", "The gap in r²SCAN is usually too narrow, but the 4f levels that are left out, above all Pr's and Tb's, can really lie inside a wide gap, and make the real one narrower still."], "structure": {"cell": {"a": 10.756, "b": 3.841, "c": 11.484}, "sites": [["Nd", "4c", 0.1056, 0.25, 0.2198], ["Nd", "4c", 0.1379, 0.25, 0.556], ["Ti", "4c", 0.1828, 0.25, 0.8757], ["O", "4c", 0.0223, 0.25, 0.841], ["O", "4c", 0.223, 0.25, 0.0355], ["O", "4c", 0.2644, 0.25, 0.3784], ["O", "4c", 0.2667, 0.25, 0.7299], ["O", "4c", 0.4913, 0.25, 0.1039]], "relaxed_in": "r²SCAN", "starting_structure": "a measured one from the Crystallography Open Database"}, "values": {"electron_frohlich_coupling": null, "electron_polaron_binding_meV": null, "electron_polaron_mass_m_e": null, "hole_frohlich_coupling": 4.47, "hole_polaron_binding_meV": 325, "hole_polaron_mass_m_e": null, "mean_longitudinal_polar_phonon_meV": 69}, "ground_state": {"method": "r²SCAN", "program": "our DFT code", "energy_above_hull_meV_per_atom": 0, "magnetic_order_without_4f_moments": "none"}, "notes_on_the_results": {"notes": ["ε∞ is 4.21 and ε₀ is 17.0, and 1/ε∞ − 1/ε₀, as a mean over directions, is 0.177. The longitudinal polar modes that screen most lie between 43 and 103 meV.", "Electrons, at Γ: by our interpolation, one of their bands is flat, or curves the other way, in some direction, so no mass is given, and the model isn't applied.", "Holes, at a point near k = (0.5, 0.35, 0): the conductivity mass is 2.8, and α uses ⟨√m⟩² = 3.1, over 2 bands. Summed over the polar modes, α is 4.47, and with a mean phonon of 68 meV the length √(ħ/2mω) is 4.2 Å. The polaron is bound by 325 meV, and its mass is 14. With the band's anisotropy, the coupling adds to the polaron's mass, to first order, as α = 5.88 would in a round band. The bands' mixing, which is left out, would make the polaron heavier. By direction and band, the masses run from about 1.5 to 50 or more, so one mass stands for them only roughly. The polaron's mass counts as no value, since at so strong a coupling it rises steeply with any error in α, and the carrier may trap itself. Another valley at Γ, 0.12 eV further from the gap, is left out.", "Each band within 0.12 eV of an edge is calculated out to 0.4 Å⁻¹ from it, and interpolated smoothly between the calculated directions. The conductivity mass is from the carriers' mean squared speed in those bands, by Boltzmann's weights. Their kT is set to two fifths of the phonons' energy, so that a parabolic band's current would be carried at that energy.", "For the coupling and the range of masses, a band is taken as a parabola in each direction, which understates α and the polaron's mass where it flattens further out. Where it doesn't reach the phonons' energy, the parabola is fitted where it comes nearest to that, and is rough. In the coupling, a split-off band counts by its Boltzmann factor at 300 K, or is left out if it's over 0.04 eV away and flat in some direction. A polaron's mass is the conductivity mass times the factor that Feynman's whole solution gives for the ellipsoid that best fits its band."]}, "run_times": {"this_property": ["Our DFT code, r²SCAN DFPT Γ-point phonons, permittivity and Born charges with their ground state (32 atoms, 20 k-points, 80-point k-mesh for the field's response in a reduced basis): 24 min on 16 vCPUs (Intel Xeon).", "Our DFT code, r²SCAN single point with band energies, 3 runs (32 atoms, 20 k-points): from 6 s (bands at 14 k-points) to 24 s (bands at 56 k-points) on 16 vCPUs, summing to 49 s.", "Our DFT code, r²SCAN single point with band energies, 2 runs (32 atoms, 20 k-points): 23 s (bands at 1 k-point) and 24 s (bands at 4 k-points) on 4 vCPUs (Intel Xeon).", "Our DFT code, r²SCAN single point with band energies (32 atoms, 20 k-points, bands at 169 k-points): 32 s on 16 vCPUs (Intel Xeon).", "Together these used 6.9 vCPU-hours."]}}